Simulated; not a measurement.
{"formula": "Ba3Pd2Sn7", "space_group": "Cmmm", "property": "relaxed structure and formation energy", "method": {"name": "r²SCAN", "program": "dft", "known_error": "On alloys and other crystals with few anions or none in our tests, it missed measured formation enthalpies by 0.05 eV per atom and volumes by 1.5% on average. Its competing phases and elements may have used any of our builds. Put on one zero, their energies agreed within 0.13 meV per atom in nine of ten, but about one magnetic run in fifty ended in another state."}, "notes": ["A learned potential took the relaxation's first steps, and DFT finished it. No distortion of lower symmetry was looked for, except any that an order of spins or orbitals brings, so the crystal may be unstable against one.", "The values with spin–orbit coupling rest on a further run, with no atom moved. All the others leave it out.", "The hull is built from a list of measured and predicted phases of these elements, in the same method. Most of those were relaxed by a learned potential and then loosely by DFT, which in a few left the potential's cell as it was.", "In our tests the cohesive energies of 22 transition metals missed by 0.4 eV per atom on average, and a compound carries its elements' errors in proportion.", "The states at the Fermi level are averaged over about 0.1 eV.", "A label such as Ba1 counts that element's sites, in the structure's order.", "The formation energy is relative to bcc Ba, fcc Pd (ferromagnetic in r²SCAN, unlike the real metal; the moments lower that metal by about 10 meV per Pd atom) and grey Sn.", "Our list of phases has no other structure of this formula, so none was compared.", "r²SCAN puts grey tin, the reference for Sn, about 0.1 eV per atom too far below white tin, the metal (against the real difference in Mehl et al., arXiv:2010.07168). So a metal's formation energy can be about 0.1 eV too high for each Sn atom, as our fit to measured intermetallics also finds, with a wide scatter. That changes its energy above the hull only where elemental Sn is a competing phase."], "values": {"formation_energy_eV_per_atom": -0.616, "energy_above_hull_meV_per_atom": 88, "cohesive_energy_eV_per_atom": 3.71, "band_gap_eV": 0.0, "states_at_fermi_level_per_eV_per_atom": 0.55, "unenhanced_sommerfeld_coefficient_mJ_per_K2_per_mol_of_atoms": 1.29, "density_g_per_cm3": 6.97, "volume_Å3_per_atom": 28.92, "magnetic_order": "none", "formation_energy_with_spin_orbit_eV_per_atom": -0.616, "band_gap_with_spin_orbit_eV": 0.0, "states_at_fermi_level_with_spin_orbit_per_eV_per_atom": 0.53, "dimensions_of_bonding": 3, "is_polar": false, "nearest_neighbours_Å": {"Pd–Sn": 2.7, "Ba–Sn": 3.44}, "neighbours": {"Ba1": "12 Sn (4 at 3.44, 4 at 3.49 and 4 at 3.52 Å)", "Ba2": "10 Sn at 3.63 to 3.78 Å and 4 Pd at 3.77 Å", "Pd": "5 Sn (3 at 2.70 and 2 at 2.76 Å) and 5 Ba (4 at 3.77 and 1 at 3.78 Å)", "Sn1": "4 Ba at 3.44 Å and 8 Sn (4 at 3.48 and 4 at 3.53 Å) [cuboctahedron]", "Sn2": "1 Pd at 2.70 Å, 2 Sn at 2.95 Å and 6 Ba (4 at 3.63 and 2 at 3.78 Å)", "Sn3 and Sn4": "2 Pd at 2.70 to 2.76 Å (125 to 126° apart), 6 Sn at 3.44 to 3.53 Å and 4 Ba at 3.49 to 3.73 Å"}, "lowest_mixture_of_other_formulas": [{"formula": "BaPdSn3", "space_group": "I4mm", "share_of_atoms": 0.417, "formation_energy_eV_per_atom": -0.674, "structure_is_from": "the Materials Project"}, {"formula": "BaPdSn2", "space_group": "Cmcm", "share_of_atoms": 0.333, "formation_energy_eV_per_atom": -0.748, "structure_is_by_analogy": true}, {"formula": "BaSn2", "space_group": "P-3m1", "share_of_atoms": 0.25, "formation_energy_eV_per_atom": -0.696, "structure_is_from": "the Materials Project"}], "energy_above_that_mixture_meV_per_atom": 88}, "structure": {"cell": {"a": 4.803, "b": 29.353, "c": 4.923}, "sites": [["Ba", "2a", 0, 0, 0], ["Ba", "4j", 0, 0.3184, 0.5], ["Pd", "4i", 0, 0.1287, 0], ["Sn", "2c", 0.5, 0, 0.5], ["Sn", "4i", 0, 0.2208, 0], ["Sn", "4i", 0, 0.4137, 0], ["Sn", "4j", 0, 0.0859, 0.5]], "relaxed_in": "r²SCAN", "before_relaxation": {"source": "a guess, made by putting other elements into a known structure and scaling its cell", "space_group": "Cmmm", "cell": {"a": 4.857, "b": 29.769, "c": 4.912}, "sites": [["Ba", "2a", 0, 0, 0], ["Ba", "4j", 0, 0.3186, 0.5], ["Pd", "4i", 0, 0.13, 0], ["Sn", "2c", 0.5, 0, 0.5], ["Sn", "4i", 0, 0.2213, 0], ["Sn", "4i", 0, 0.4154, 0], ["Sn", "4j", 0, 0.0846, 0.5]]}}, "notes_on_the_results": {"notes": ["No lower state came from starting with parallel or opposed spins."]}, "run_times": {"relaxation_and_ground_state": ["The learned potential PET-MAD, first guess at the structure, which DFT may not use (12 atoms): 11 s on 4 vCPUs (AMD EPYC).", "r²SCAN single point, 10 runs (12 atoms): from 13 s (100 k-points, light settings) to 40 s (100 k-points, spin-polarised, light settings) on 4 vCPUs (AMD EPYC), summing to 4.2 min.", "r²SCAN single point, 2 runs (24 atoms, spin-polarised, light settings): 19 s (50 k-points) and 29 s (70 k-points) on 16 vCPUs (AMD EPYC).", "r²SCAN relaxation (12 atoms, 120 k-points, 4 steps): 29 s on 16 vCPUs (Intel Xeon).", "r²SCAN single point with band energies (12 atoms, 160 k-points, bands at 150 k-points): 24 s on 16 vCPUs (Intel Xeon).", "r²SCAN single point with density of states (12 atoms, 72 k-points, 576-point k-mesh for the density of states): 16 s on 16 vCPUs (AMD EPYC).", "r²SCAN+SOC single point with density of states (12 atoms, 72 k-points, 576-point k-mesh for the density of states): 49 s on 16 vCPUs (Intel Xeon).", "Together these used 62 vCPU-minutes."]}}